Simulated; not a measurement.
{"formula": "RbTl2PaCl8", "space_group": "P2/m", "property": "Bader charges", "method": {"name": "r²SCAN+rVV10, with Bader's analysis of the density", "program": "our DFT code", "known_error": "In our tests on over 100 crystals, our DFT code's and VASP's mean charges of an element differed by 0.01 e in the median, and by about 0.3 e at most, in perchlorates, where our DFT code's match a calculation with all the electrons."}, "notes": ["Sites are numbered by element in the order of the structure's list, and are given only where an element's atoms differ by 0.05 e or more.", "A Bader charge is not an oxidation state: in a salt it's usually smaller, and in an alloy it also counts how the atoms share the space.", "Our own script averages the atoms' charges, and gives any maximum of the density on a bond between two like atoms of a non-metal or metalloid to those atoms.", "The values leave out spin–orbit coupling.", "The remaining notes are on the crystal's structure and ground state.", "Few compounds of Pa have been made, so a missing competing phase is likelier than usual.", "Where empty 5f levels set the gap, that in r²SCAN+rVV10 can be far narrower than a hybrid functional's, and we haven't tested it against measurement.", "With spin–orbit coupling a gap in r²SCAN+rVV10 is usually too narrow, so it needn't be nearer the real one than the gap without."], "caution": "The crystal's structure or ground state is in some doubt; see the notes after the results.", "values": {"mean_charges_e": {"Rb": 0.88, "Tl": 0.75, "Pa": 2.66, "Cl": -0.63}, "charges_of_unlike_sites_e": {"Cl1": -0.73, "Cl2": -0.58, "Cl3": -0.6}, "mean_basin_volumes_Å3": {"Rb": 29.4, "Tl": 33.0, "Pa": 17.7, "Cl": 33.0}}, "structure": {"cell": {"a": 5.78, "b": 9.752, "c": 7.321, "beta": 105.94}, "sites": [["Rb", "1a", 0, 0, 0], ["Tl", "2l", 0.5, 0.223, 0.5], ["Pa", "1b", 0, 0.5, 0], ["Cl", "2m", 0.5686, 0, 0.2595], ["Cl", "2n", 0.428, 0.5, 0.2106], ["Cl", "4o", 0.069, 0.3071, 0.7808]], "relaxed_in": "r²SCAN+rVV10", "starting_structure": "a calculated one from the Alexandria database"}, "ground_state": {"method": "r²SCAN+rVV10", "program": "our DFT code", "energy_above_hull_meV_per_atom": 74, "magnetic_order": "none"}, "notes_on_the_results": {"notes": ["The basins leave out 5% of the cell, where the density is under 0.001 electrons per bohr³.", "The remaining notes are on the crystal's structure and ground state.", "The crystal's relaxation moved far from the starting structure.", "The crystal's strongest bonds, judged by their lengths, formed layers before its relaxation, and now form a three-dimensional network."]}, "run_times": {"this_property": ["Our DFT code, r²SCAN+rVV10 single point with Bader charges (12 atoms, 108 k-points): 15 s on 16 vCPUs (Intel Xeon)."]}}